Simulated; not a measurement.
{"formula": "BaNiPdO4", "space_group": "Imma", "property": "magnetic ground state among collinear orders", "method": {"name": "r²SCAN+U (U = 2.4 eV on Ni)", "program": "dft", "known_error": "On oxides and halides with a U in our tests, it told rightly whether a magnet has a net moment or is an antiferromagnet in 158 of 184, missed measured ordered moments by 0.3 μB on average, and gave an order to 10 of 11 that really have none. Its competing phases and elements may have used any of our builds. Put on one zero, their energies agreed within 0.13 meV per atom in nine of ten, but about one magnetic run in fifty ended in another state."}, "notes": ["The moments are spins alone, and a site's is that within a sphere whose radius is about 0.4 of its atom's shortest bond.", "A label such as O1 counts that element's sites, in the structure's order.", "In our tests on oxides of divalent Mn or Ni, the gap in r²SCAN with a U was mostly too narrow, by up to 1.8 eV."], "caution": "Some of these results are doubtful; see the notes after them.", "structure": {"cell": {"a": 6.267, "b": 6.24, "c": 9.9}, "sites": [["Ba", "4e", 0, 0.25, 0.6343], ["Ni", "4c", 0.25, 0.25, 0.25], ["Pd", "4a", 0, 0, 0], ["O", "8h", 0, 0.0336, 0.2052], ["O", "8i", 0.2035, 0.25, 0.0264]], "relaxed_in": "r²SCAN+U (U = 2.4 eV on Ni)", "starting_structure": "a calculated one from the Alexandria database"}, "values": {"magnetic_order": "ferromagnetic", "kind_of_order_is_decided_in_this_method": false, "net_moment_μB_per_formula_unit": 2.0, "magnetisation_T": 0.24, "site_moments_μB": {"Ni": 1.69, "O1": 0.09, "O2": 0.04}, "list_of_orders": [{"order": "spins opposed in none of the Ni–Ni pairs at 3.13 Å, all at 5.85 Å and none at 6.24 Å", "energy_meV_per_magnetic_atom": 0.0}, {"order": "parallel spins", "energy_meV_per_magnetic_atom": 0}, {"order": "spins opposed in none of the Ni–Ni pairs at 3.13 Å, half at 5.85 Å and all at 6.24 Å", "energy_meV_per_magnetic_atom": 0.1}, {"order": "spins opposed in half of the Ni–Ni pairs at 3.13 Å, half at 5.85 Å and none at 6.24 Å", "energy_meV_per_magnetic_atom": 0.6}, {"order": "spins opposed in all of the Ni–Ni pairs at 3.13 Å, all at 5.85 Å and none at 6.24 Å", "energy_meV_per_magnetic_atom": 1.6}]}, "ground_state": {"method": "r²SCAN+U", "program": "dft", "energy_above_hull_meV_per_atom": 206}, "notes_on_the_results": {"notes": ["By their coarse meshes of k-points, the list's energies can be several meV off.", "The magnetic order is undecided, since the lowest states are too close to rank with confidence. One of them has opposed spins and no net moment, and the values are for another.", "This is the lowest state found from nine collinear starts. The list's distances and energies, per Ni, are from rougher runs with fewer k-points, on the structure relaxed from parallel spins. With the full k-points, and relaxed only where that promised a gain, the best other state lies within 0.1 meV per Ni of it. The gap depends on the order: in r²SCAN+U and on the same k-points, another state, with opposed spins and no net moment, has a gap that is 0.21 eV wider. The list leaves out further states, from +0.6 up."]}}